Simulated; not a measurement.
{"formula": "PbNi2F6", "space_group": "P-31m", "property": "refractive index and optical absorption", "method": {"name": "r²SCAN+U by independent particles, moved to HSE06's gap, without excitons, local fields, phonons or spin–orbit coupling", "program": "dft", "known_error": "We have no test on magnets, and in our tests on 54 other crystals with direct gaps over 1.2 eV, it missed the refractive index measured below the gap by 3% on average."}, "notes": ["In a magnet one shift for all transitions is crude, and those within an ion's own shell, which colour many such crystals, are missing. If p, d or f levels of Pb form a band edge, spin–orbit coupling mixes them, which can brighten a weak or forbidden transition, though not one that parity forbids.", "Spin–orbit coupling, which is left out, narrows the band gap by an estimated 0.29 eV, and may move the onsets by as much.", "The onsets share the error of HSE06's gap. In our tests on 44 magnetic insulators of 3d metals, HSE06 missed the measured gap, mostly an edge of absorption, by 0.7 eV on average, and was usually too wide.", "The remaining notes are on the crystal's structure and ground state.", "In our tests on five chlorides and bromides, the gap in r²SCAN with a U was up to 1.5 eV too narrow. We have tested no fluoride, whose gap may be several eV too narrow.", "With spin–orbit coupling a gap in r²SCAN+U is usually too narrow, so it needn't be nearer the real one than the gap without.", "r²SCAN+U can choose the wrong magnetic order, or give one to a crystal that really has none."], "caution": "The crystal's structure or ground state is in some doubt; see the notes after the results.", "structure": {"cell": {"a": 5.276, "c": 5.284}, "sites": [["Pb", "1a", 0, 0, 0], ["Ni", "2d", "1/3", "2/3", 0.5], ["F", "6k", 0.3665, 0, 0.2907]], "relaxed_in": "r²SCAN+U (U = 2.4 eV on Ni)", "starting_structure": "a calculated one from the Alexandria database"}, "values": {"refractive_index_at_long_wavelengths": 1.62, "electronic_permittivity": 2.64, "refractive_index_at_589_nm": 1.64, "refractive_index_at_589_nm_by_polarisation": {"across c": 1.64, "along c": 1.65}, "birefringence_at_long_wavelengths": 0.005, "birefringence_at_589_nm": 0.006, "abbe_number": 45, "onset_of_direct_absorption_at_1_per_μm_eV": 5.78, "onset_above_band_gap_eV": 0.12, "onset_of_direct_absorption_at_10_per_μm_eV": 6.04, "direct_absorption_at_589_nm_per_μm": 0, "efficiency_of_an_ideal_solar_cell_0.5_μm_thick_by_direct_absorption_percent": 0.0}, "ground_state": {"method": "r²SCAN+U", "program": "dft", "energy_above_hull_meV_per_atom": 16, "magnetic_order": "antiferromagnetic", "kind_of_order_is_decided_in_this_method": false}, "notes_on_the_results": {"notes": ["Every transition is moved up by 1.06 eV, which makes the least direct gap 5.71 eV, as in HSE06. The band gap in HSE06 is 5.66 eV, and without phonons nothing is absorbed between the two.", "The transition across r²SCAN+U's least direct gap is weak: its Kane energy 2|p|²/m is 0.02 eV, as a mean over polarisations (0.02 across c and 0.01 along c). The first transition at that point whose mean Kane energy is 1 eV or more lies 0.98 eV higher.", "The polarisations' onsets lie close together: their spread, from where one reaches 1 per μm to where all do, is 0.02 eV.", "Up to 13 eV, the mean ε₂, smoothed by 0.1 eV, has peaks of 0.83 at 6.1 eV and 3.5 at 8.8 eV.", "The remaining notes are on the crystal's structure and ground state.", "The magnetic order is undecided, since the lowest states are too close to rank with confidence.", "The gap depends on the order: in r²SCAN+U and on the same k-points, another state, with a net moment of 4.0 μB per formula unit, has a gap that is 0.18 eV narrower."]}, "run_times": {"this_property": ["HSE06 single point with band energies (18 atoms, 32 k-points, bands at 3 k-points, spin-polarised): 38 s on 16 vCPUs (AMD EPYC).", "r²SCAN+U single point with independent-particle optics (18 atoms, 196 k-points, 167 bands, k·p interpolation between the k-points, spin-polarised): 2.0 min on 16 vCPUs (Intel Xeon).", "r²SCAN+U single point with independent-particle optics (18 atoms, 196 k-points, 1 k-point for the optics, 55 empty bands, spin-polarised): 23 s on 16 vCPUs (Intel Xeon).", "Together these used 49 vCPU-minutes."]}}